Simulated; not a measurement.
{"formula": "Mo3CrRh4", "space_group": "I4/mmm", "property": "magnetic ground state among collinear orders", "method": {"name": "r²SCAN", "program": "dft", "known_error": "On metals of V to Ni other than oxides and halides in our tests, it told rightly whether a magnet has a net moment or is an antiferromagnet in 82 of 96, made strong magnets' net moments 14% too large on average, and gave moments to 13 of 22 that have no magnetic order. Its competing phases and elements may have used any of our builds. Put on one zero, their energies agreed within 0.13 meV per atom in nine of ten, but about one magnetic run in fifty ended in another state."}, "notes": ["The moments are spins alone, and a site's is that within a sphere whose radius is about 0.4 of its atom's shortest bond.", "A label such as Mo2 counts that element's sites, in the structure's order.", "r²SCAN puts the magnetic metals Cr, Fe and Co too low in energy beside many of their compounds, so one that has been made can seem unstable, most of all where that element is among its competing phases.", "Plain r²SCAN's moments in the antiferromagnetic metals that we tested were about right where the measured ones are large, but 1 to 2 μB too high where those are about 2 μB or less. Plain r²SCAN also gives moments, small or large, to many metals that have no magnetic order."], "caution": "Some of these results are doubtful; see the notes after them.", "values": {"magnetic_order": "antiferromagnetic", "kind_of_order_is_decided_in_this_method": true, "net_moment_μB_per_formula_unit": 0.0, "site_moments_μB": {"Mo2": [0.07, -0.07], "Cr": [2.29, -2.29]}, "list_of_orders": [{"order": "the ground state's order (spins opposed in all of the Cr–Cr pairs at 3.85 Å and half at 8.15 Å)", "energy_meV_per_magnetic_atom": -47}, {"order": "spins opposed in none of the Cr–Cr pairs at 3.85 Å and all at 8.15 Å", "energy_meV_per_magnetic_atom": -5.6}, {"order": "parallel spins on Cr with Mo1 opposed", "energy_meV_per_magnetic_atom": 0}, {"order": "spins opposed in half of the Cr–Cr pairs at 3.85 Å and half at 8.15 Å", "energy_meV_per_magnetic_atom": 84}]}, "structure": {"cell": {"a": 3.843, "c": 15.366}, "sites": [["Mo", "2a", 0, 0, 0], ["Mo", "4e", 0, 0, 0.2513], ["Cr", "2b", 0, 0, 0.5], ["Rh", "8g", 0, 0.5, 0.1227]], "relaxed_in": "r²SCAN", "starting_structure": "a calculated one from the Alexandria database"}, "ground_state": {"method": "r²SCAN", "program": "dft", "energy_above_hull_meV_per_atom": 52}, "notes_on_the_results": {"notes": ["By their coarse meshes of k-points, the list's energies can be several meV off.", "Spins are opposed in all of the Cr–Cr pairs at 3.84 Å and in none at 5.43 Å. The spins form alternating (110) layers, 2.7 Å apart.", "This is the lowest state found from six collinear starts. The list's distances and energies, per Cr, are from rougher runs with fewer k-points, on the structure relaxed from parallel spins. With the two compared states relaxed and with the full k-points, this state lies 46 meV per Cr below the state whose large Cr spins are parallel. The list leaves out the state without moments, which lies at +271."]}}